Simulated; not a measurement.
{"formula": "BaEuCu2P2", "space_group": "P-3m1", "property": "relaxed structure and formation energy", "method": {"name": "r²SCAN", "program": "dft", "known_error": "On compounds other than oxides and halides in our tests, it missed measured formation enthalpies by 0.06 eV per atom and volumes by 1.6% on average. Its competing phases and elements may have used any of our builds. Put on one zero, their energies agreed within 0.13 meV per atom in nine of ten, but about one magnetic run in fifty ended in another state."}, "notes": ["A learned potential took the relaxation's first steps, and DFT finished it. No distortion of lower symmetry was looked for, except any that an order of spins or orbitals brings, so the crystal may be unstable against one.", "The hull is built from a list of measured and predicted phases of these elements, in the same method. Most of those were relaxed by a learned potential and then loosely by DFT, which in a few left the potential's cell as it was.", "In our tests the cohesive energies of 22 transition metals missed by 0.4 eV per atom on average, and a compound carries its elements' errors in proportion.", "The states at the Fermi level are averaged over about 0.1 eV.", "Our list of phases has no other structure of this formula, so none was compared.", "r²SCAN puts Eu's filled 4f levels too high, which narrows the gap of a compound of divalent Eu or closes it, and its volume can be 5% too small.", "r²SCAN can choose the wrong magnetic order in a metal."], "caution": "Some of these results are doubtful; see the notes after them.", "structure": {"cell": {"a": 4.104, "c": 8.752}, "sites": [["Ba", "1a", 0, 0, 0], ["Eu", "1b", 0, 0, 0.5], ["Cu", "2d", "1/3", "2/3", 0.2699], ["P", "2d", "1/3", "2/3", 0.7291]], "relaxed_in": "r²SCAN", "before_relaxation": {"source": "a calculated one from the Open Quantum Materials Database", "space_group": "P-3m1", "cell": {"a": 4.149, "c": 8.568}, "sites": [["Ba", "1a", 0, 0, 0], ["Eu", "1b", 0, 0, 0.5], ["Cu", "2d", "1/3", "2/3", 0.2757], ["P", "2d", "1/3", "2/3", 0.7287]]}}, "values": {"formation_energy_eV_per_atom": -0.954, "energy_above_hull_meV_per_atom": 2, "cohesive_energy_eV_per_atom": 4.08, "band_gap_eV": 0.0, "states_at_fermi_level_per_eV_per_atom": 0.36, "unenhanced_sommerfeld_coefficient_mJ_per_K2_per_mol_of_atoms": 0.84, "density_g_per_cm3": 6.22, "volume_Å3_per_atom": 21.27, "magnetic_order": "ferromagnetic", "kind_of_order_is_decided_in_this_method": false, "net_moment_μB_per_formula_unit": 6.96, "dimensions_of_bonding": 3, "is_polar": false, "nearest_neighbours_Å": {"Cu–P": 2.37, "Eu–P": 3.1, "Ba–Cu": 3.35}, "neighbours": {"Ba": "6 Cu at 3.35 Å, 6 P at 3.35 Å and 6 Ba at 4.10 Å [BaP₆ octahedron, angles 75 to 105°]", "Eu": "6 P at 3.10 Å and 6 Cu at 3.11 Å [EuP₆ octahedron, angles 83 to 97°]", "Cu": "3 P at 2.37 Å, 3 Eu at 3.11 Å and 3 Ba at 3.35 Å [CuP₃ trigonal plane]", "P": "3 Cu at 2.37 Å, 3 Eu at 3.10 Å and 3 Ba at 3.35 Å [PCu₃Eu₃Ba₃ tricapped trigonal prism]"}, "lowest_mixture_of_other_formulas": [{"formula": "BaCuP", "space_group": "P6_3/mmc", "share_of_atoms": 0.5, "formation_energy_eV_per_atom": -0.886, "structure_is_from": "the Materials Project"}, {"formula": "EuCuP", "space_group": "P6_3/mmc", "share_of_atoms": 0.5, "formation_energy_eV_per_atom": -1.027, "structure_is_from": "the Materials Project"}], "energy_above_that_mixture_meV_per_atom": 2}, "notes_on_the_results": {"notes": ["Through its 6 P, Ba shares faces with 2 Eu, edges with 6 Ba and 6 Cu, and corners with 12 Eu and 6 Cu. Through its 6 P, Eu shares faces with 2 Ba, edges with 6 Eu and 6 Cu, and corners with 12 Ba and 6 Cu. Through its 3 P, Cu shares edges with 3 Ba and 3 Eu, and corners with 3 Ba, 3 Eu and 6 Cu (Cu–P–Cu 120°).", "The formation energy is relative to bcc Ba, distorted bcc Eu (antiferromagnetic in r²SCAN), fcc Cu and black P (measured enthalpies usually start from red P or else from white P, which lies higher).", "The magnetic order is undecided, since the lowest states are too close to rank with confidence."]}, "run_times": {"relaxation_and_ground_state": ["The learned potential PET-OMat, first guess at the structure, which DFT may not use (6 atoms): 7 s on 4 vCPUs (AMD EPYC).", "r²SCAN single point, 5 runs (6 atoms, spin-polarised): from 9 s (72 k-points) to 33 s (882 k-points) on 4 vCPUs (Intel Xeon), summing to 98 s.", "r²SCAN single point, 6 runs (spin-polarised): from 7 s (12 atoms, 225 k-points, light settings) to 75 s (24 atoms, 144 k-points, light settings) on 16 vCPUs (Intel Xeon), summing to 3.5 min.", "r²SCAN relaxation (6 atoms, 405 k-points, spin-polarised, 5 steps): 9 s on 16 vCPUs (Intel Xeon).", "r²SCAN single point with band energies (6 atoms, 882 k-points, bands at 202 k-points, spin-polarised): 25 s on 16 vCPUs (Intel Xeon).", "Together these used 72 vCPU-minutes."]}}